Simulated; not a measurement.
{"formula": "C14H12Cl2O2", "space_group": "P-1", "property": "relaxed structure and formation energy", "method": {"name": "r²SCAN+rVV10", "program": "dft", "known_error": "On molecular and organic crystals with hydrogen in our tests, none with a Hubbard U, it put 14 formation energies 0.1 eV per atom below their measured enthalpies, and made volumes 5% too small, on average. Its competing phases and elements may have used any of our builds. Put on one zero, their energies agreed within 0.13 meV per atom in nine of ten, but about one magnetic run in fifty ended in another state."}, "notes": ["The hull is built from a list of measured and predicted phases of these elements, in the same method. Most of those were relaxed by a learned potential and then loosely by DFT, which in a few left the potential's cell as it was.", "The formation energy leaves out zero-point energy, which matters with so much hydrogen.", "The cohesive energy is relative to free atoms, and not to free molecules.", "An organic compound can lie far above the hull and still keep, since its bonds change only over high barriers.", "The groups are judged by their atoms' distances, and leave out bonds to metals.", "A label such as C1 counts that element's sites, in the structure's order.", "The formation energy is relative to graphite, H₂ molecules, O₂ molecules and Cl₂ molecules.", "Our list of phases has no other structure of this formula, so none was compared.", "In a crystal of molecules, the gap in r²SCAN+rVV10 was typically 35 to 45% narrower than by G₀W₀ in our tests."], "values": {"formation_energy_eV_per_atom": -0.169, "energy_above_hull_meV_per_atom": 218, "cohesive_energy_eV_per_atom": 4.98, "band_gap_eV": 2.05, "gap_is_direct": false, "least_direct_gap_eV": 2.49, "density_g_per_cm3": 1.56, "volume_Å3_per_atom": 10.03, "magnetic_order": "none", "covalent_groups_of_non_metals_per_formula_unit": {"C14H12Cl2O2": 1}, "dimensions_of_bonding": 0, "is_polar": false, "nearest_neighbours_Å": {"C–H": 1.08, "C–O": 1.22, "C–C": 1.36, "C–Cl": 1.75}, "neighbours": {"C1": "1 H at 1.10 Å, 1 O at 1.22 Å and 1 C at 1.46 Å (O–C–C 126°)", "C2, C5, C6 and C10": "1 H at 1.08 to 1.09 Å and 2 C at 1.36 to 1.42 Å (C–C–C 119 to 123°)", "C3, C4, C8 and C12": "3 C at 1.38 to 1.50 Å", "C7": "1 O at 1.35 Å and 2 C at 1.38 and 1.41 Å", "C9": "2 C at 1.40 and 1.41 Å (124° apart) and 1 Cl at 1.75 Å", "C11": "2 H at 1.09 Å (110° apart), 1 C at 1.52 Å and 1 Cl at 1.81 Å (C–C–Cl 111°)", "C13": "3 H at 1.09 Å and 1 O at 1.43 Å", "C14": "2 H at 1.09 Å (107° apart) and 2 C at 1.50 and 1.52 Å (C–C–C 115°)", "H1, H2, H3, H4, H5, H6, H7, H8, H9, H10, H11 and H12": "1 C at 1.08 to 1.10 Å", "O1": "1 C at 1.22 Å", "O2": "2 C at 1.35 and 1.43 Å (117° apart)", "Cl1 and Cl2": "1 C at 1.75 to 1.81 Å"}, "lowest_mixture_of_other_formulas": [{"formula": "C", "share_of_atoms": 0.417}, {"formula": "(H3O)Cl", "space_group": "R3m", "share_of_atoms": 0.333, "formation_energy_eV_per_atom": -0.969, "structure_is_from": "the Materials Project"}, {"formula": "CH4", "space_group": "I-43m", "share_of_atoms": 0.25, "formation_energy_eV_per_atom": -0.258, "structure_is_from": "the Materials Project"}], "energy_above_that_mixture_meV_per_atom": 218}, "structure": {"cell": {"a": 4.277, "b": 9.912, "c": 14.514, "alpha": 88.74, "beta": 87.68, "gamma": 78.28}, "sites": [["C", "2i", 0.0194, 0.2865, 0.439], ["C", "2i", 0.0152, 1.0041, 0.8547], ["C", "2i", 0.0624, 0.1903, 0.2769], ["C", "2i", 0.1146, 0.291, 0.3411], ["C", "2i", 0.092, 0.9186, 0.6977], ["C", "2i", 0.137, 0.0999, 0.1197], ["C", "2i", 0.129, 0.0135, 0.7624], ["C", "2i", 0.1798, 0.1996, 0.1839], ["C", "2i", 0.2732, 0.3939, 0.3092], ["C", "2i", 0.3397, 0.3053, 0.1574], ["C", "2i", 0.3464, 0.6518, 0.1612], ["C", "2i", 0.389, 0.404, 0.2178], ["C", "2i", 0.3657, 0.1433, 0.6498], ["C", "2i", 0.4395, 0.4849, 0.8145], ["H", "2i", 0.0474, 0.0818, 0.9028], ["H", "2i", 0.1383, 0.3483, 0.4832], ["H", "2i", 0.1815, 0.9251, 0.6277], ["H", "2i", 0.2306, 0.1078, 0.0497], ["H", "2i", 0.1602, 0.6871, 0.2136], ["H", "2i", 0.1577, 0.1606, 0.6065], ["H", "2i", 0.2852, 0.4634, 0.7607], ["H", "2i", 0.2846, 0.5208, 0.8741], ["H", "2i", 0.43, 0.3095, 0.0865], ["H", "2i", 0.4701, 0.2346, 0.6495], ["H", "2i", 0.4549, 0.9437, 0.3757], ["H", "2i", 0.4859, 0.731, 0.1479], ["O", "2i", 0.17, 0.7786, 0.526], ["O", "2i", 0.2723, 0.1211, 0.7438], ["Cl", "2i", 0.1392, 0.64, 0.0561], ["Cl", "2i", 0.3226, 0.5233, 0.3837]], "relaxed_in": "r²SCAN+rVV10", "before_relaxation": {"source": "a measured one from the Crystallography Open Database", "space_group": "P-1", "cell": {"a": 4.43, "b": 10.037, "c": 14.798, "alpha": 87.95, "beta": 87.27, "gamma": 79.81}, "sites": [["C", "2i", 0.0012, 0.2875, 0.434], ["C", "2i", 0.0286, 0.9979, 0.8506], ["C", "2i", 0.0488, 0.1935, 0.2758], ["C", "2i", 0.0986, 0.2931, 0.3376], ["C", "2i", 0.1041, 0.9156, 0.6987], ["C", "2i", 0.1177, 0.1054, 0.1231], ["C", "2i", 0.1388, 0.0086, 0.7605], ["C", "2i", 0.1637, 0.2034, 0.185], ["C", "2i", 0.2545, 0.395, 0.3057], ["C", "2i", 0.3206, 0.3088, 0.1587], ["C", "2i", 0.3457, 0.6506, 0.1603], ["C", "2i", 0.3701, 0.4059, 0.2165], ["C", "2i", 0.3799, 0.1405, 0.651], ["C", "2i", 0.457, 0.484, 0.8154], ["H", "2i", 0.0563, 0.0616, 0.8921], ["H", "2i", 0.0874, 0.3414, 0.4718], ["H", "2i", 0.1811, 0.9237, 0.6395], ["H", "2i", 0.1894, 0.112, 0.0633], ["H", "2i", 0.1973, 0.6771, 0.2096], ["H", "2i", 0.2098, 0.1485, 0.6121], ["H", "2i", 0.3224, 0.4696, 0.7682], ["H", "2i", 0.3284, 0.515, 0.868], ["H", "2i", 0.3951, 0.3133, 0.099], ["H", "2i", 0.4646, 0.2222, 0.6464], ["H", "2i", 0.4656, 0.9346, 0.3671], ["H", "2i", 0.4742, 0.7193, 0.1523], ["O", "2i", 0.1732, 0.777, 0.5303], ["O", "2i", 0.2773, 0.1186, 0.7421], ["Cl", "2i", 0.1477, 0.6413, 0.0588], ["Cl", "2i", 0.3074, 0.5208, 0.3793]]}}, "measured": ["Measured at an unlisted temperature: a = 4.430 Å, b = 10.037 Å, c = 14.798 Å, α = 87.95°, β = 87.27° and γ = 79.81° (Journal of Organic Chemistry, 2008; COD 4023812). The relaxed volume is 6.9% smaller. In the measured cell, the relaxed fractional coordinates put every atom but H within 0.12 Å of its measured place, and every H within 0.31 Å. A measured place of H is often rough, above all where it was found with X-rays, which hardly see H and put it too near the atom that it is bonded to."], "notes_on_the_results": {"notes": ["DFT reaches this structure both by itself and after a learned potential has taken the relaxation's first steps. No distortion of lower symmetry was looked for, except any that an order of spins or orbitals brings, so the crystal may be unstable against one.", "Its volume ends 7% smaller than in the measured structure from which it began. The calculation leaves out thermal and zero-point expansion.", "The strongest bonds, judged by their lengths, form separate C₁₄H₁₂O₂Cl₂ groups, and the shortest contact between those is H–H at 2.34 Å. Between atoms other than H it is O–Cl at 3.25 Å.", "No moments survive from a start with parallel spins.", "The band gap is indirect, from the zone-boundary point k = (0.5, 0.5, 0.5) to the zone-boundary point k = (0, 0, 0.5). The least direct gap lies at the zone-boundary point k = (0.5, 0.5, 0). Here k is in the reciprocal axes of the conventional cell."]}, "run_times": {"relaxation_and_ground_state": ["The learned potential PET-MAD, first guess at the structure, which DFT may not use (60 atoms): 62 s on 4 vCPUs (AMD EPYC).", "r²SCAN+rVV10 single point, 2 runs (60 atoms, 16 k-points, spin-polarised): 14 to 18 s each on 16 vCPUs (AMD EPYC).", "r²SCAN+rVV10 relaxation, 5 runs (60 atoms): from 11 s (20 k-points, 2 steps) to 43 s (16 k-points, 15 steps) on 16 vCPUs (AMD EPYC), summing to 2.0 min.", "r²SCAN+rVV10 single point with band energies, 2 runs (60 atoms, 20 k-points): 18 s (bands at 59 k-points) and 22 s (bands at 71 k-points) on 16 vCPUs (AMD EPYC).", "Together these used 56 vCPU-minutes."]}}